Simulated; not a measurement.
{"formula": "C17H10Br2F2N6", "space_group": "P2_1/m", "property": "Bader charges", "method": {"name": "r²SCAN+rVV10, with Bader's analysis of the density", "program": "our DFT code", "known_error": "In our tests on over 100 crystals, our DFT code's and VASP's mean charges of an element differed by 0.01 e in the median, and by about 0.3 e at most, in perchlorates, where our DFT code's match a calculation with all the electrons."}, "notes": ["Sites are numbered by element in the order of the structure's list, and are given only where an element's atoms differ by 0.05 e or more.", "A Bader charge is not an oxidation state: in a salt it's usually smaller, and in an alloy it also counts how the atoms share the space.", "Our own script averages the atoms' charges, and gives any maximum of the density on a bond between two like atoms of a non-metal or metalloid to those atoms.", "The remaining notes are on the crystal's structure and ground state.", "In a crystal of molecules, the gap in r²SCAN+rVV10 was typically 35 to 45% narrower than by G₀W₀ in our tests."], "structure": {"cell": {"a": 4.476, "b": 33.504, "c": 5.572, "beta": 97}, "sites": [["C", "2e", -0.0459, 0.25, 0.4382], ["C", "4f", 0.0051, 0.1037, 0.8228], ["C", "4f", 0.0814, 0.5738, 0.5751], ["C", "4f", 0.0595, 0.0739, 0.6609], ["C", "4f", 0.1989, 0.6337, 0.2514], ["C", "4f", 0.2852, 0.604, 0.6474], ["C", "4f", 0.3475, 0.6341, 0.4868], ["C", "4f", 0.3024, 0.1931, 0.5708], ["C", "4f", 0.4375, 0.1654, 0.4356], ["H", "4f", 0.0372, 0.5503, 0.6994], ["H", "4f", 0.1198, 0.1038, 1.0049], ["H", "4f", 0.2403, 0.6569, 0.1241], ["H", "4f", 0.3985, 0.604, 0.8305], ["H", "4f", 0.3107, 0.1983, 0.7625], ["N", "4f", 0.1208, 0.2141, 0.4037], ["N", "4f", 0.1443, 0.2011, 0.1763], ["N", "4f", 0.3328, 0.1717, 0.1973], ["Br", "4f", 0.3266, 0.0319, 0.769], ["F", "2e", 0.7048, 0.25, 0.2811], ["F", "2e", 0.8847, 0.25, 0.6649]], "relaxed_in": "r²SCAN+rVV10", "starting_structure": "a measured one from the Crystallography Open Database"}, "values": {"mean_charges_e": {"C": 0.21, "H": 0.1, "N": -0.51, "Br": -0.09, "F": -0.67}, "charges_of_unlike_sites_e": {"C1": 2.06, "C2": 0.02, "C3": 0.02, "C4": -0.11, "C5": -0.03, "C6": -0.02, "C7": 0.01, "C8": 0.38, "C9": 0.47, "H1": 0.09, "H2": 0.08, "H3": 0.08, "H4": 0.08, "H5": 0.18, "N1": -0.85, "N2": -0.07, "N3": -0.59}, "mean_basin_volumes_Å3": {"C": 9.8, "H": 6.0, "N": 12.4, "Br": 39.0, "F": 14.3}}, "ground_state": {"method": "r²SCAN+rVV10", "program": "our DFT code", "energy_above_hull_meV_per_atom": 369, "magnetic_order": "none"}, "run_times": {"this_property": ["Our DFT code, r²SCAN+rVV10 single point with Bader charges (74 atoms, 54 k-points): 77 s on 16 vCPUs (Intel Xeon)."]}}